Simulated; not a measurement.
{"formula": "Ag2HgSnS4", "space_group": "Pmn2_1", "property": "band gap under pressure", "method": {"name": "r²SCAN+rVV10, from cells of slightly less and more volume with the shape and atoms relaxed, at 0 K", "program": "dft", "known_error": "In our tests of r²SCAN on nine mostly stiff crystals without moments, the gap's dE/d ln V was on average 1.0 eV from the measured one and its dE/dP 7 meV per GPa, though a soft crystal's error per GPa can be many times that."}, "notes": ["The slopes leave out spin–orbit coupling, which can change them.", "The remaining notes are on the crystal's structure and ground state.", "r²SCAN+rVV10 puts Cu's and Ag's filled d levels too high, so such a compound's gap is typically 0.6 to 1.1 eV too narrow, and can close."], "structure": {"cell": {"a": 8.003, "b": 7.174, "c": 6.772}, "sites": [["Ag", "4b", 0.2545, 0.1692, 0], ["Hg", "2a", 0, 0.647, 0.0154], ["Sn", "2a", 0, 0.3323, 0.5142], ["S", "2a", 0, 0.3208, 0.158], ["S", "2a", 0, 0.6474, 0.6361], ["S", "4b", 0.243, 0.1636, 0.6296]], "relaxed_in": "r²SCAN+rVV10", "starting_structure": "a calculated one from the Materials Project"}, "values": {"gap_slope_with_pressure_meV_per_GPa": 19.9, "gap_slope_with_log_volume_eV": -1.16, "least_direct_gap_slope_with_log_volume_eV": -1.16, "hydrostatic_bulk_modulus_GPa": 58.4}, "ground_state": {"method": "r²SCAN+rVV10", "program": "dft", "energy_above_hull_meV_per_atom": 17, "band_gap_eV": 0.35, "band_gap_with_spin_orbit_eV": 0.34, "magnetic_order": "none"}, "notes_on_the_results": {"notes": ["With 1% less and more volume (steps of 0.01 in ln V), and the shape and atoms relaxed, the pressure changes by +0.60 and −0.57 GPa, which is a bulk modulus of 58.4 GPa. Each 1% of volume changes a by 0.43%, b by 0.34% and c by 0.23%.", "The r²SCAN+rVV10 gap changes by +12 meV when squeezed and by −11 meV when stretched, so dE/d ln V is −1.16 eV and dE/dP is 19.9 meV per GPa.", "The gap stays direct, so the least direct gap has nearly the same slope."]}, "run_times": {"this_property": ["r²SCAN+rVV10 relaxation in a fixed cell, 6 runs (16 atoms, 96 k-points): from 20 s (1 step) to 43 s (5 steps) on 16 vCPUs (AMD EPYC), summing to 3.2 min.", "r²SCAN+rVV10 single point with band energies, 3 runs (16 atoms, 72 k-points): from 16 s (bands at 30 k-points) to 48 s (bands at 46 k-points) on 16 vCPUs (AMD EPYC), summing to 84 s.", "Together these used 73 vCPU-minutes."]}}